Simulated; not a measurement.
{"formula": "AgZnCl3", "space_group": "C2/c", "property": "refractive index and optical absorption", "method": {"name": "r²SCAN+rVV10 by independent particles, moved to HSE06's gap, without excitons, local fields, phonons or spin–orbit coupling", "program": "dft", "known_error": "In our tests on 54 crystals with direct gaps over 1.2 eV, it missed the refractive index measured below the gap by 3% on average, while Abbe numbers were about a quarter too high, and absorption near the edge was often only half the measured."}, "notes": ["The onsets share the error of HSE06's gap. In our tests on 80 compounds of Cu or Ag, HSE06 missed the measured gap by 0.35 eV on average, and was usually too narrow.", "The remaining notes are on the crystal's structure and ground state.", "r²SCAN+rVV10 puts Cu's and Ag's filled d levels too high, so such a compound's gap is typically 1 to 2 eV too narrow, and can close."], "values": {"refractive_index_at_long_wavelengths": 1.84, "electronic_permittivity": 3.4, "refractive_index_at_589_nm": 1.88, "refractive_index_at_589_nm_by_polarisation": {"along b": 1.87, "at 25° from c": 1.87, "at 37° from a": 1.89}, "birefringence_at_long_wavelengths": 0.017, "birefringence_at_589_nm": 0.019, "abbe_number": 35, "onset_of_direct_absorption_at_1_per_μm_eV": 4.45, "onset_above_band_gap_eV": 0.7, "onset_of_direct_absorption_at_10_per_μm_eV": 5.43, "direct_absorption_at_589_nm_per_μm": 0, "efficiency_of_an_ideal_solar_cell_0.5_μm_thick_by_direct_absorption_percent": 0.0}, "structure": {"cell": {"a": 12.62, "b": 11.525, "c": 6.574, "beta": 102.34}, "sites": [["Ag", "4e", 0, 0.0992, 0.25], ["Ag", "4e", 0, 0.7274, 0.25], ["Zn", "8f", 0.1981, 0.4128, 0.2817], ["Cl", "8f", 0.1204, 0.0837, 0.64], ["Cl", "8f", 0.1308, 0.2518, 0.1144], ["Cl", "8f", 0.1321, 0.4271, 0.5837]], "relaxed_in": "r²SCAN+rVV10", "starting_structure": "a calculated one from the Alexandria database"}, "ground_state": {"method": "r²SCAN+rVV10", "program": "dft", "energy_above_hull_meV_per_atom": 15, "magnetic_order": "none"}, "notes_on_the_results": {"notes": ["Every transition is moved up by 1.08 eV, which makes the least direct gap 3.81 eV, as in HSE06. The band gap in HSE06 is 3.76 eV, and without phonons nothing is absorbed between the two.", "The transition across r²SCAN+rVV10's least direct gap, at Γ, is forbidden or nearly so: its Kane energy 2|p|²/m is under 0.01 eV. The first transition at that point whose mean Kane energy is 1 eV or more lies 1.44 eV higher.", "Direct absorption that is under 1 per μm, but can still matter in a thick piece, begins at the least direct gap of 3.81 eV.", "Some polarisation reaches 1 per μm at 4.39 eV, and at 4.58 eV all of them do, a spread of 0.19 eV. The first polarisation lies at 24° from a and the last at 33° from c, 87° apart.", "Up to 11 eV, the mean ε₂, smoothed by 0.1 eV, has a peak of 4.2 at 8.9 eV."]}, "run_times": {"this_property": ["HSE06 single point with band energies (20 atoms, 24 k-points, bands at 4 k-points): 28 s on 16 vCPUs (AMD EPYC).", "r²SCAN+rVV10 single point with independent-particle optics (20 atoms, 40 k-points, 20-point k-mesh for the optics, 191 bands, k·p interpolation between the k-points): 37 s on 16 vCPUs (Intel Xeon).", "r²SCAN+rVV10 single point with independent-particle optics (20 atoms, 40 k-points, 1 k-point for the optics, 39 empty bands): 18 s on 16 vCPUs (Intel Xeon).", "Together these used 22 vCPU-minutes."]}}